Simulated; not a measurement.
{"formula": "HfZr2Ni4Si4", "space_group": "Immm", "property": "electric field gradients and quadrupole couplings", "method": {"name": "r²SCAN", "program": "our DFT code", "known_error": "In our tests on 74 crystals, 83 quadrupole couplings of various elements lay typically 10% from the measured ones, and within 25% four times in five, though small ones can be far off."}, "notes": ["The gradients are for atoms at rest. Vzz is the tensor's principal value of largest size. A coupling is the size of eQVzz/h, for the isotope's tabulated quadrupole moment Q (Stone, IAEA, INDC(NDS)-0833, 2021). A site's number counts its element's sites in the structure's order.", "Spin–orbit coupling is left out, which can move the gradients at and beside Hf. In our tests it moved some heavy elements' by next to nothing, and Bi's in Bi₂Se₃ by over half.", "The gradient at Ni is less sure than the known error says. In our repeats of gradients over 0.3 × 10²¹ V/m² that passed our other checks, our DFT code's and VASP's sizes differed by over a quarter at 17 of 48 sites of Ni and 12 of 44 of Ir, against 4% of all others."], "caution": "Some of these results are doubtful; see the notes after them.", "structure": {"cell": {"a": 3.853, "b": 6.34, "c": 12.659}, "sites": [["Hf", "2a", 0, 0, 0], ["Zr", "4j", 0.5, 0, 0.3734], ["Ni", "8l", 0, 0.3015, 0.3237], ["Si", "4h", 0, 0.1958, 0.5], ["Si", "4i", 0, 0, 0.2135]], "relaxed_in": "r²SCAN", "starting_structure": "a calculated one from the Open Quantum Materials Database"}, "values": {"sites": {"Hf": {"Vzz_1e21_V_per_m2": 4.79, "asymmetry": 0.26, "Vzz_axis": "along a", "isotope": "177Hf", "quadrupole_coupling_size_MHz": 391, "highest_NQR_line_MHz": 83.1}, "Zr": {"Vzz_1e21_V_per_m2": -4.09, "asymmetry": 0.88, "isotope": "91Zr", "quadrupole_coupling_size_MHz": 17.4, "highest_NQR_line_MHz": 4.69}, "Ni": {"Vzz_1e21_V_per_m2": -1.7, "asymmetry": 0.88, "isotope": "61Ni", "quadrupole_coupling_size_MHz": 6.65, "highest_NQR_line_MHz": 3.73}, "Si1": {"Vzz_1e21_V_per_m2": 2.56, "asymmetry": 0.24}, "Si2": {"Vzz_1e21_V_per_m2": -1.77, "asymmetry": 0.84}}}, "ground_state": {"method": "r²SCAN", "program": "our DFT code", "energy_above_hull_meV_per_atom": 23, "magnetic_order": "none"}, "notes_on_the_results": {"notes": ["At Zr, Ni, Si1 and Si2, a coarser mesh of k-points may change the gradient by up to a quarter, or by 0.04 × 10²¹ V/m² where it is small.", "Where the asymmetry is near 1, Vzz's sign and axis say little."]}, "run_times": {"this_property": ["Our DFT code, r²SCAN single point with electric field gradients (11 atoms, 1,280 k-points): 15 s on 16 vCPUs (AMD EPYC).", "Our DFT code, r²SCAN single point with electric field gradients (11 atoms, 648 k-points): 31 s on 4 vCPUs (AMD EPYC).", "Together these used 6.1 vCPU-minutes."]}}